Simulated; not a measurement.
{"formula": "Fr2PoBr4Cl2", "space_group": "I4/mmm", "property": "Bader charges", "method": {"name": "r²SCAN+rVV10, with Bader's analysis of the density", "program": "our DFT code", "known_error": "In our tests on over 100 crystals, our DFT code's and VASP's mean charges of an element differed by 0.01 e in the median, and by about 0.3 e at most, in perchlorates, where our DFT code's match a calculation with all the electrons."}, "notes": ["A Bader charge is not an oxidation state: in a salt it's usually smaller, and in an alloy it also counts how the atoms share the space.", "Our own script averages the atoms' charges, and gives any maximum of the density on a bond between two like atoms of a non-metal or metalloid to those atoms.", "The values leave out spin–orbit coupling.", "The remaining notes are on the crystal's structure and ground state.", "Nearly all the compounds of Fr and Po from which the hull is built are copies of like elements' compounds, so a missing competing phase is likelier than usual.", "Without spin–orbit coupling, the gap in r²SCAN+rVV10 of a compound of Pb, Bi or Po can be far wider than the real one, as it is in PbTe and Bi₂Te₃.", "With spin–orbit coupling a gap in r²SCAN+rVV10 is usually too narrow, so it needn't be nearer the real one than the gap without."], "structure": {"cell": {"a": 7.696, "c": 10.942}, "sites": [["Fr", "4d", 0, 0.5, 0.25], ["Po", "2a", 0, 0, 0], ["Br", "8h", 0.2543, 0.2543, 0], ["Cl", "4e", 0, 0, 0.2393]], "relaxed_in": "r²SCAN+rVV10", "starting_structure": "a guess, made by putting other elements into another crystal's structure, with its cell estimated from like compounds, by learned potentials and a fit to DFT's volumes"}, "values": {"mean_charges_e": {"Fr": 0.87, "Po": 1.76, "Br": -0.56, "Cl": -0.64}, "mean_basin_volumes_Å3": {"Fr": 42.1, "Po": 19.7, "Br": 38.1, "Cl": 33.6}}, "ground_state": {"method": "r²SCAN+rVV10", "program": "our DFT code", "energy_above_hull_meV_per_atom": 4, "magnetic_order": "none"}, "run_times": {"this_property": ["Our DFT code, r²SCAN+rVV10 single point with Bader charges (9 atoms, 5×5×5 k-mesh): 24 s on 4 vCPUs (Intel Xeon)."]}}